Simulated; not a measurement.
{"what": "The least recoil energy that knocks H off a surface, as in sputtering and in the ion step of plasma atomic layer etching", "surface": "a rearranged form of amorphous SiO₂ with OH, then modified (added HCl: 1 in the cell, or 0.7 per nm²)", "kick": "It's given to the H atom, and not to the ligands that hang on it, along the outward normal.", "series": "Other records change the material, its ending, the modifier, its coverage, the kicked atoms or the angle.", "method": "Born–Oppenheimer molecular dynamics in plane-wave PAW DFT, with r²SCAN in VASP, a cutoff of 400 eV and no dipole correction. It has Γ alone, Gaussian smearing of 0.08 eV, whose free energy it follows, and the PAW files Cl, H, O and Si.", "search": "The kicked atoms are given one common velocity, and the rest start still, at 0 K. Velocity Verlet moves them on VASP's forces, with no thermostat and a time step that keeps each move under about 0.1 Å. As bonds stretch, the electrons are solved again from spin-polarised starts, and a lower state is taken. A trial near the threshold then goes back to about where that state became the lower. The energy that it still gains is added to the outward motion of the kicked atoms and their ligands. A trial ends once the leading atom has turned back, or has come clear, with whatever it carries, by 2.5 Å more than the covalent radii's sum and at least 4 Å, or by 0.8 Å less once it's over the whole slab and pulled by under 0.2 eV/Å. One that does neither in 1.6 ps or 700 steps, or that nears the slab's next image, counts as not leaving. One that is clear counts as leaving if it has energy to spare. That is its kinetic energy along the normal, less the binding that remains and the numerical drift of the total energy, of which a hot molecule, or one with atoms that weren't kicked, is charged only its rise's share. The binding comes from the slab and the fragment calculated apart, each neutral and as it stands. Kicks are tried until one that takes it off and one that doesn't lie within 6%. That assumes that a stronger kick never does less, which can fail where the atom runs into others or can take them with it. Where that seemed likely, a weaker kick was tried too.", "limits": "This is one site and one direction, and counts only the first flight. What leaves is taken to be neutral, and the electrons stay in their lowest state that was found. Their total spin is free to change, which a real flight may be too quick for, and would then cost more. There are no vibrations, which would spread the threshold, and no spin–orbit coupling, which would lower it for a heavy open-shell atom. It isn't the ion energy at which sputtering begins, since an ion passes on only part of its energy, and that has to be turned outwards.", "check_against_measurements": "Three thresholds in r²SCAN were checked against electron-beam damage. A threshold's largest part is the energy to free an atom, which was checked by 24 elements' cohesive energies, without zero-point or spin–orbit terms. In r²SCAN those are a mean of 0.36 eV (6%) off, and the differences between elements 0.51 eV (25%), of which 94% have the right sign. The three thresholds meet the marks that were set beforehand, and those differences miss theirs, of 20%. Neither check has a surface of this sort, so it's unchecked.", "slab": "ClH₁₃O₆₀Si₂₉, over 145 Å². The slab was cut from a glass that the learned potential PET-MAD-S 1.6 quenched from the melt, and that r²SCAN+rVV10 relaxed to zero stress. Its lower part is held, and the cut bonds there are capped with H or OH. That potential chose which silanols to condense, and annealed the top, and r²SCAN+rVV10 then chose among several forms. This is one patch of 1.5 nm² of one glass, whose sites differ from each other and from other patches'. It has strained small rings, and hollows about 5 Å deep. All that, and any count in its name, describes the surface as it was first made. A further search with nothing added, on learned potentials and then in DFT, found a rearranged form, which is the start here. Its energy against the first, in eV a cell, is -1.62 in r²SCAN+rVV10, -2.00 in RPBE and -1.62 in rev-vdW-DF2. Back bonds broken: 3 Si–O. New ones: 2 Si–O. A real surface needn't have this form. The modified layer is the lowest, in r²SCAN+rVV10 in our DFT code, of those that learned potentials proposed after 3,360 trial structures. A plasma leaves a layer that is less ordered, and often thicker. Its lattice is r²SCAN+rVV10's, from our DFT code. Its free atoms were relaxed in r²SCAN in VASP, to a largest force of 0.04 eV/Å.", "threshold_in_r²SCAN": {"eV": 5.93, "between_eV": [5.773, 6.091], "found": "as the middle of those two kicks, to within 2.7%", "the_H_leaves_just_above_it_as": "H", "ratio_to_the_frozen_removal_energy": 1.26}, "the_kicked_atoms": {"about": "In r²SCAN, before the kick. Bonds are judged by distance, up to 1.25 times the covalent radii's sum, but none is counted between a compound's cations, and only one for an H on a non-metal. Bader's charges scatter by about 0.1 e between like atoms.", "kicked_mass_Da": 1.0, "depth_of_the_H_under_the_highest_atom_Å": 0.71, "bonds_to_the_rest_Å": {"H–Cl": [1.32]}, "Bader_charges_e": {"the_kicked_H": 0.45, "mean_of_the_atoms_that_hold_it": {"Cl": -0.47}}, "the_slab's_gap_on_these_k_points_eV": 6.5}, "frozen_removal_energy": {"about": "The energy to take the kicked atoms far away with every atom frozen, theirs and the slab's, as single points on the r²SCAN structure. The slab and the free atoms are each neutral, and each the lowest that a few starting spins led to. The other methods start from r²SCAN's electronic states, and only rVV10 has long-range dispersion. Nothing relaxes, so it's more than a desorption energy.", "eV": {"r²SCAN": 4.72, "r²SCAN+rVV10": 4.74, "PBEsol": 5.02, "RPBE": 4.57, "HSE06": 4.75}, "the_methods": "agree that it costs energy", "spread_eV": 0.45, "spread_%_of_r²SCAN's": 9.5, "moments_in_r²SCAN_μB": {"free H": 1, "the slab that is left": 1.0}}, "trials_in_r²SCAN": [{"kick_eV": 5.773, "outcome": "the H turned back", "after_fs": 48, "steps_calculated": 100, "highest_rise_of_its_centre_with_any_ligands_still_near_it_Å": 1.61, "gained_by_changes_of_spin_state_eV": 0.01, "drift_of_the_total_energy_%_of_the_kick": 0.5}, {"kick_eV": 6.091, "outcome": "H leaves", "after_fs": 22, "steps_calculated": 60, "highest_rise_of_its_centre_with_any_ligands_still_near_it_Å": 0.22, "kinetic_energy_along_the_normal_eV": 0.17, "binding_that_remains_eV": 0.07, "spare_eV": 0.06, "gained_by_changes_of_spin_state_eV": 0.03, "drift_of_the_total_energy_%_of_the_kick": 0.8}, {"kick_eV": 6.912, "outcome": "H leaves", "after_fs": 15, "steps_calculated": 51, "highest_rise_of_its_centre_with_any_ligands_still_near_it_Å": 0.16, "kinetic_energy_along_the_normal_eV": 1.33, "binding_that_remains_eV": 0.04, "spare_eV": 1.25, "gained_by_changes_of_spin_state_eV": 0.01, "drift_of_the_total_energy_%_of_the_kick": 0.6}], "the_slowest_flight_that_left": {"about": "In r²SCAN, after the kick of 6.091 eV. The rise, the kinetic energy and the pull are along the normal, for the centre of mass of the kicked atoms with any ligands that hung on them, less any that have broken away. Their moment is that within the PAW spheres, which hold only part of it.", "columns": ["fs", "rise_Å", "kinetic_energy_eV", "the_cell's_potential_energy_eV", "pull_back_eV_per_Å", "moment_μB"], "rows": [], "hardest_pull_eV_per_Å": 0.03, "at_a_rise_of_Å": 0.02, "as_H_comes_clear": {"angle_from_the_normal_deg": 68, "kinetic_energy_of_its_sideways_motion_eV": 1.11, "kinetic_energy_of_the_slab_eV": 0.19, "largest_move_of_an_atom_of_the_slab_Å": 0.13}}, "least_energy_of_a_particle_that_could_give_the_kick": {"about": "By the kinematics of one elastic head-on collision, from the r²SCAN threshold. They hold only for one direct hit from behind the atom, as by an electron that has crossed a thin foil, and aren't thresholds for a plasma's ions.", "an_ion_eV": {"He": 9.23, "Ne": 32.7, "Ar": 61.8, "Kr": 126.0, "Xe": 196.0}, "an_electron_keV": 2.72}, "tests_of_the_method": {"The frozen removal energy in r²SCAN on a shifted 2×2 mesh": {"eV": 4.72, "difference_eV": 0.0, "difference_%": 0.0}, "The whole search in PBEsol, on the slab relaxed in it at the same lattice": {"eV": 6.25, "difference_eV": 0.31, "difference_%": 5.3, "between_eV": [6.08, 6.414], "note": "The kicks that were tried don't resolve this difference."}, "The whole search in RPBE, on the slab relaxed in it at the same lattice": {"eV": 5.67, "difference_eV": -0.26, "difference_%": -4.4, "between_eV": [5.661, 5.813]}}, "structure": {"about": "In Å, with atoms counted from 0.", "cell": [[12.048, 0.0, 0.0], [-0.184, 12.041, 0.0], [0.0, 0.0, 24.9]], "symbols": ["O", "Si", "Si", "Si", "O", "Si", "O", "O", "O", "O", "O", "O", "O", "O", "O", "O", "Si", "Si", "Si", "Si", "Si", "O", "O", "O", "O", "O", "H", "H", "O", "O", "H", "H", "H", "H", "Si", "Si", "O", "O", "O", "O", "O", "Si", "O", "O", "O", "O", "Si", "Si", "O", "Si", "Si", "O", "O", "O", "Si", "O", "O", "Si", "O", "O", "Si", "O", "Si", "Si", "Si", "O", "Si", "O", "O", "O", "O", "O", "O", "O", "O", "H", "O", "O", "Si", "O", "O", "Si", "Si", "O", "O", "Si", "O", "Si", "Si", "O", "O", "O", "O", "O", "O", "O", "Cl", "H", "H", "H", "H", "H", "H"], "positions": [[8.161, 3.645, 3.092], [6.606, 3.958, 3.436], [6.571, 8.685, 3.449], [0.771, 0.764, 3.654], [7.192, 10.182, 3.744], [9.444, 3.98, 4.027], [5.076, 8.57, 4.086], [7.549, 7.546, 4.092], [5.941, 2.668, 4.148], [2.237, 0.405, 4.21], [6.488, 5.182, 4.481], [9.145, 0.083, 4.704], [11.695, 0.874, 4.784], [9.067, 5.368, 4.81], [3.884, 10.753, 4.875], [9.703, 2.679, 4.951], [7.654, 6.183, 4.968], [7.948, 10.878, 5.0], [10.2, 1.178, 5.301], [4.285, 9.267, 5.312], [3.326, 0.06, 5.346], [8.806, 9.659, 5.647], [2.968, 8.441, 5.835], [6.863, 11.426, 6.101], [5.329, 9.28, 6.562], [2.308, 11.819, 6.685], [5.891, 4.253, 2.189], [6.495, 8.504, 2.0], [0.771, 2.226, 2.933], [0.269, 11.59, 2.618], [10.634, 4.226, 3.212], [2.94, 4.14, 3.884], [1.397, 2.37, 2.221], [11.44, 11.547, 2.236], [2.84, 4.261, 5.329], [5.248, 2.553, 5.592], [4.426, 1.182, 5.63], [2.698, 5.84, 5.58], [4.242, 3.753, 5.956], [1.642, 3.425, 6.057], [7.46, 6.442, 6.534], [2.973, 7.022, 6.619], [6.452, 2.632, 6.628], [10.241, 1.139, 6.937], [4.449, 6.911, 7.304], [11.492, 3.354, 7.54], [1.059, 3.206, 7.562], [7.009, 11.565, 7.718], [8.818, 3.279, 7.655], [10.202, 2.459, 7.899], [7.39, 2.552, 7.897], [1.835, 6.962, 7.749], [7.72, 0.988, 8.169], [8.127, 10.462, 8.104], [2.077, 0.228, 8.181], [1.444, 1.735, 8.125], [0.836, 11.166, 8.731], [11.452, 10.428, 9.002], [5.607, 11.405, 8.508], [3.218, 12.352, 9.119], [1.417, 5.952, 8.943], [11.93, 6.334, 9.299], [4.661, 11.935, 9.727], [9.548, 2.714, 10.853], [2.052, 7.302, 11.481], [5.563, 1.134, 10.499], [11.436, 7.483, 10.352], [2.327, 6.255, 10.252], [2.704, 8.753, 11.135], [11.533, 8.963, 9.704], [1.614, 4.406, 8.505], [10.507, 2.367, 12.097], [4.462, 10.738, 10.801], [2.799, 6.786, 12.818], [10.573, 11.34, 10.009], [10.371, 12.253, 9.747], [8.051, 2.096, 11.063], [10.203, 2.056, 9.485], [9.231, 9.616, 7.241], [10.704, 10.201, 7.558], [9.175, 8.075, 7.72], [5.206, 8.251, 7.85], [7.93, 7.068, 7.933], [6.644, 7.892, 8.476], [4.306, 8.863, 9.036], [4.19, 9.149, 10.625], [9.958, 7.001, 10.822], [8.884, 5.809, 10.521], [6.519, 2.432, 10.623], [7.594, 5.919, 11.523], [5.27, 8.247, 11.465], [5.852, 3.474, 11.685], [8.369, 5.95, 8.992], [6.623, 3.172, 9.176], [9.496, 4.328, 10.727], [0.436, 7.46, 11.606], [3.01, 3.552, 12.768], [6.34, 4.314, 11.79], [2.819, 5.827, 12.984], [10.732, 1.452, 12.297], [4.875, 7.816, 12.238], [4.231, 3.529, 12.275], [7.041, 6.714, 11.445]], "held_atoms": [0, 1, 2, 3, 4, 5, 6, 7, 8, 9, 10, 11, 12, 13, 14, 15, 16, 17, 18, 19, 20, 21, 22, 23, 24, 25, 26, 27, 28, 29, 30, 31, 32, 33], "kicked_atoms": [101], "direction_of_the_kick": [0, 0, 1], "moves_of_over_0.2_Å_by_the_end_of_the_trial_at_6.091_eV": {"H 101": [-2.16, -0.01, 3.7]}}, "run_times": ["r²SCAN relaxation in VASP (103 atoms): 556 s on 32 vCPUs (Intel Xeon).", "single point in VASP (r²SCAN), 6 runs (102 to 103 atoms): 52 to 410 s each on 32 vCPUs (AMD EPYC, Intel Xeon).", "single points of a free atom or molecule in VASP, in several spin states (r²SCAN) (1 atoms): 19 s on 16 vCPUs (Intel Xeon).", "a leg of a r²SCAN trajectory in VASP, 4 runs (103 atoms): 620 to 4,552 s each on 32 vCPUs (AMD EPYC, Intel Xeon).", "PBEsol relaxation in VASP (103 atoms): 256 s on 32 vCPUs (Intel Xeon).", "a leg of a PBEsol trajectory in VASP, 4 runs (103 atoms): 1,151 to 3,244 s each on 32 vCPUs (AMD EPYC, Intel Xeon).", "single point in VASP (PBEsol), 3 runs (102 atoms): 143 to 192 s each on 32 vCPUs (AMD EPYC, Intel Xeon).", "single points of a free atom or molecule in VASP, in several spin states (PBEsol) (1 atoms): 11 s on 16 vCPUs (Intel Xeon).", "RPBE relaxation in VASP (103 atoms): 457 s on 32 vCPUs (AMD EPYC).", "a leg of a RPBE trajectory in VASP, 3 runs (103 atoms): 1,157 to 2,020 s each on 32 vCPUs (AMD EPYC, Intel Xeon).", "single point in VASP (RPBE), 3 runs (102 atoms): 196 to 250 s each on 32 vCPUs (AMD EPYC, Intel Xeon).", "single points of a free atom or molecule in VASP, in several spin states (RPBE) (1 atoms): 9 s on 16 vCPUs (Intel Xeon).", "single points in VASP (r²SCAN, r²SCAN+rVV10, PBEsol, RPBE), 2 runs (102 to 103 atoms): 138 to 326 s each on 32 vCPUs (AMD EPYC).", "single points of a free atom or molecule in VASP, in several spin states (r²SCAN, r²SCAN+rVV10, PBEsol, RPBE) (1 atoms): 44 s on 16 vCPUs (Intel Xeon).", "r²SCAN single point in VASP, with Bader's charges by critic2 (103 atoms): 129 s on 32 vCPUs (AMD EPYC).", "single points in VASP (r²SCAN, HSE06), 2 runs (102 to 103 atoms): 324 to 777 s each on 32 vCPUs (AMD EPYC, Intel Xeon).", "single points of a free atom or molecule in VASP, in several spin states (r²SCAN, HSE06) (1 atoms): 64 s on 16 vCPUs (AMD EPYC)."]}